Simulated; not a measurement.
{"formula": "BaS", "space_group": "Fm-3m", "property": "the band gap as a Kohn–Sham gap plus an explicit derivative discontinuity", "method": {"name": "the GLLB-SC potential, starting from the crystal as relaxed in r²SCAN+rVV10", "program": "GPAW 26.7.0", "run_in": "GLLB-SC", "in_general": "Kuisma and colleagues' potential (2010) models exact exchange, and jumps when an electron is added. It runs self-consistently on the ground state's structure, in any antiferromagnetic order, without spin–orbit coupling. Against measured gaps (Tran and Blaha's list, 2017), at measured cells, ours err by 0.35 eV without bias for 29 common s–p semiconductors. They average 0.8 eV too high for 19 wide-gap insulators, and 0.9 too low for four copper(I) compounds. GPAW gives the levels and the discontinuity, and our own scripts find the band edges. Any check in JDFTx uses pseudopotentials from an atomic solver of our own, since it can't read GPAW's files."}, "values": {"band_gap_in_GLLB-SC_in_eV": 4.5, "excess_of_the_least_direct_gap_over_the_band_gap_in_GLLB-SC_in_eV": 0.07}, "structure": {"cell": {"a": 6.392}, "sites": [["Ba", "4a", 0, 0, 0], ["S", "4b", 0.5, 0.5, 0.5]], "relaxed_in": "r²SCAN+rVV10", "starting_structure": "a measured one from the Crystallography Open Database"}, "notes_on_the_results": {"notes": ["Band gap in GLLB-SC, by GPAW, on the structure that r²SCAN+rVV10 gave: 4.50 eV, indirect, from Γ to X. The least direct gap is 4.57 eV, at X.", "The Kohn–Sham levels lie 3.00 eV apart, and the derivative discontinuity raises the empty ones by 1.50 eV.", "Band gap in r²SCAN+rVV10 itself, by our DFT code in the ground state: 2.50 eV, indirect, from Γ to X."]}, "run_times": {"this_calculation": ["GPAW, GLLB-SC ground state and band-edge search (2 atoms, 5×5×5 k-mesh): 28 s on 16 vCPUs (Intel Xeon)."]}}